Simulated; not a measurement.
{"formula": "HgZn2Te3", "space_group": "Cc", "property": "point defect", "of": {"defect": "Al on Zn's site", "site": ["Zn", "4a", 0.0018, 0.417, 0.0013]}, "method": {"name": "DD-RSH-CAM supercell at one k-point, with the atoms held where r²SCAN+rVV10 left them after a search in PBEsol, and corrected for its size", "program": "VASP 6.6.1, with our DFT code for the band gap and the permittivities, and pydefect 0.10.1 for the correction", "known_error": "Seventeen donors' levels were 0.19 eV from measured ones on average, but the six deeper than 0.1 eV were 0.4 off and the worst 1.7."}, "notes": ["Charges from +1 to −1 were calculated, in a supercell of 48 atoms whose images lie 11.6 Å apart. There, at one mean-value k-point, away from Γ, VASP relaxed eleven defect structures with PBEsol, and then, with r²SCAN+rVV10, the best at each charge that the defect held. A relaxation stops, often at its first step in the second functional, once it is predicted to gain under 4 meV more in the first or 8 meV in the second, and that gain is counted. One that runs out of steps may have up to 50 meV left. The size correction (after Kumagai and Oba) uses a static permittivity of 13.3 to 13.6 by axis. Of two sites it is on the one that is lowest at a charge of +1, by 0.01 eV in PBEsol. Its other charges were started only there, and on another site its levels may differ.", "Only the nearest neighbours are listed, so longer bonds may be left out.", "A shallow level's depth isn't the hybrid's own, since the model takes its mass and permittivity from the study in r²SCAN.", "The remaining notes are on the crystal's structure and ground state.", "Without spin–orbit coupling, a narrow gap in r²SCAN+rVV10 of a compound of Sb, Te, Hg or Tl can be too wide as well as too narrow.", "With spin–orbit coupling a gap in r²SCAN+rVV10 is usually too narrow, so it needn't be nearer the real one than the gap without."], "caution": "Some of these results are doubtful; see the notes after them.", "values": {"host_band_gap_eV": 1.79, "stable_charges": [1, 0], "transition_levels": [{"charges": "+1/0", "above_valence_band_eV": 1.79, "below_conduction_band_eV": 0.0, "kind": "shallow donor"}]}, "structure": {"cell": {"a": 7.609, "b": 13.22, "c": 7.603, "beta": 109.23}, "sites": [["Hg", "4a", 0, 0.0868, 0], ["Zn", "4a", 0.0021, 0.2538, 0.5027], ["Zn", "4a", 0.0018, 0.417, 0.0013], ["Te", "4a", 0.1088, 0.418, 0.3689], ["Te", "4a", 0.1344, 0.2604, 0.871], ["Te", "4a", 0.1372, 0.0925, 0.3911]], "relaxed_in": "r²SCAN+rVV10", "starting_structure": "a calculated one from the Alexandria database"}, "ground_state": {"method": "r²SCAN+rVV10", "program": "our DFT code", "energy_above_hull_meV_per_atom": 4, "magnetic_order": "none"}, "notes_on_the_results": {"notes": ["VASP then ran DD-RSH-CAM on two of the defect's structures and on the perfect cell, with the atoms held. Those are the states that were stable in r²SCAN or might become so, and the hybrid hasn't tested any other charge. The valence-band top is the perfect cell's highest level, moved by r²SCAN's step from its k-point to the true top, and the gap of 1.8 eV is DD-RSH-CAM's by our DFT code. These values leave out spin–orbit coupling, which narrows the ground state's gap by 0.26 eV. DD-RSH-CAM's share of exact exchange falls from 100% at short range to 11% at long range, which is the inverse of the crystal's electronic permittivity, and is half way between at 0.4 Å.", "As the Fermi level rises through the gap, the defect's charge goes from +1 to 0. (+1/0) is shallow: no deeper state of its electron was found, and a hydrogen-like model with a calculated band mass of 0.095 free-electron masses binds it by under 0.01 eV. No negative state was found to be stable in the gap.", "Counting from the valence-band top, the study from r²SCAN+rVV10's energies, in HSE06's gap of 1.4 eV, has (+1/0) shallow, under 0.01 eV from the conduction-band bottom by a hydrogen-like model.", "At a charge of +1, it has 4 Te at 2.63 to 2.66 Å, where Zn had 4 Te at 2.64 Å.", "In DD-RSH-CAM some of the charge is in a band at a charge of 0, so that state is left out.", "At a charge of −1 the extra electrons spread widely from each of the search's usual starting structures that settled in PBEsol, whose conduction band lies too low. So four distorted starting structures were relaxed again at a k-point where that band lies 0.16 eV higher. None gave a settled structure with those electrons localised in the gap. A DX centre isn't ruled out.", "These further numbers aren't settled. A state at a charge of 0 isn't counted, since some of the charge is in a band. If it is counted, then by DD-RSH-CAM's own states, at +1 and 0, (+1/0) lies 0.51 eV inside the conduction band. The energy of so spread an electron depends on the cell. At its one k-point, the perfect crystal's lowest empty level lies 0.88 eV above the conduction-band bottom, and the electron gains up to 0.18 eV by exchange with itself."]}, "run_times": {"this_property": ["Our DFT code, r²SCAN DFPT permittivity and Born charges with their ground state (12 atoms, 4×4×4 k-mesh, further k-points of its own for the field's response): 2.6 min on 16 vCPUs (AMD EPYC).", "Our DFT code, RPA@r²SCAN dielectric matrix at one q-point with its ground state (12 atoms, 1 k-point, 1,506 empty bands, 150 eV screening cutoff): 39 s on 16 vCPUs (AMD EPYC).", "Our DFT code, DD-RSH-CAM single point (12 atoms, 36 k-points): 2.0 min on 16 vCPUs (AMD EPYC).", "Our DFT code, r²SCAN single point, 2 runs (12 atoms): 9 s (3×3×3 k-mesh) and 48 s (5×5×5 k-mesh) on 4 vCPUs.", "Our DFT code, r²SCAN single point with band energies (12 atoms, 4×4×4 k-mesh, bands at 94 k-points): 43 s on 4 vCPUs (Intel Xeon 6975P-C).", "Our DFT code, r²SCAN single point with band energies (12 atoms, 4×4×4 k-mesh, bands at 5 k-points): 3 s on one H100 GPU.", "Our DFT code, HSE06 single point (12 atoms, 36 k-points): 3.5 min on 16 vCPUs (Intel Xeon).", "Our DFT code, r²SCAN single point with band energies (12 atoms, 4×4×4 k-mesh, bands at 4 k-points): 14 s on 4 vCPUs (AMD EPYC 9R45).", "Our DFT code, r²SCAN DFPT Γ-point phonons, permittivity and Born charges with their ground state (12 atoms, 4×4×4 k-mesh, further k-points of its own for the field's response): 18 min on 4 vCPUs (Intel Xeon 6975P-C).", "pydefect, finite-size charge corrections, 11 runs: 2 s each on 4 vCPUs (AMD EPYC), summing to 22 s.", "Its runs, timed or not, include those on the perfect crystal, and the semilocal search for the defect's structures."]}}